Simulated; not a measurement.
{"reaction": "Sn(NEtMe)4 → SnH(NEtMe)3 + MeN=CHMe", "what": "β-Hydride elimination from NEtMe in tetrakis(ethylmethylamido)tin, in the gas", "ligands": {"NEtMe": "ethylmethylamido"}, "about": "Each species is calculated as one uncharged molecule in vacuum, in its lowest form found, whatever its form in a real solid, liquid or vapour. Molecules are chosen to fill series, and some have never been made.", "series": ["β-Hydride elimination from NEtMe in M(NEtMe)4, in the gas", "β-Hydride elimination from X in SnX4, in the gas", "β-Hydride elimination from NEtMe in Sn(NEtMe)Z3, in the gas"], "method": {"program": "The DFT code, in Gaussian basis sets, with all electrons and scalar relativity (X2C).", "structures": "Shapes, conformers and spins were searched with the learned potential OrbMol-v2. The lowest few of each spin were then relaxed in PBE0-D3(BJ), which also gave the harmonic vibrations. That used x2c-TZVPPall on C and H, and the energies' basis on other atoms.", "energies": "Single points on those structures, each with a search for lower electronic states, in x2c-TZVPPall (quadruple zeta from K on) with added diffuse functions, and with no counterpoise correction. Open shells are unrestricted, and so is a singlet where that lowers it. Each species has the spin that is lowest in ωB97M-V, which is the main method. ωB97M(2) is a double hybrid.", "thermal_terms": "An ideal gas at 1 bar, of rigid rotors with PBE0-D3(BJ)'s unscaled harmonic vibrations. The entropy of modes under about 100 cm⁻¹ is damped by Grimme's formula. Only one conformer counts, so entropies and free energies of floppy molecules are rough. All the methods share these terms, and the spin–orbit shift.", "charges_and_bond_orders": "Intrinsic charges and spin populations come from the DFT code's own form of intrinsic atomic orbitals, and bond orders are Wiberg–Mayer indices in similar orbitals.", "spin_orbit_coupling": "Its shift is that of self-consistent two-component PBE0, in a triple-zeta basis with spin–orbit core potentials on heavy atoms. A light degenerate radical has its first-order lowering instead, and a free F, Cl or Br atom has its hydride's shift plus that lowering (an atom's from the DFT code's built-in PBE atom)."}, "check_against_measurements": "This kind of step is unchecked, as the check had no such case. On 16 measured enthalpies of reductive elimination (of H2, CH4, SiH4 or a halogen, mostly from groups 13 and 14), ωB97M-V is off by a mean of 11 kJ/mol (3.7%), and passes the marks that were set beforehand.", "check_of_the_search": "Of 139 random reactions that were searched again, with 2.5 times the effort and other random starts, 0 of 263 species and 2 of 32 saddles came out over 4 kJ/mol lower. The largest fall in a barrier was 41 kJ/mol (13%). The reaction enthalpies moved by a mean of 0.1 kJ/mol (0.04%). That leaves out 1 whose repeat hadn't ended.", "products_less_reactants": {"enthalpy_at_298_K_kJ_per_mol": {"ωB97M-V": 80.0, "PBE0-D3(BJ)": 82.9, "r²SCAN-D4": 76.4, "ωB97M(2)": 81.1}, "agreement": "The 4 values agree on its sign. They span 6 kJ/mol, or 8% of ωB97M-V's.", "its_parts_kJ_per_mol": {"ωB97M-V electronic energy": 98.1, "spin–orbit shift": -0.1, "PBE0-D3(BJ) zero-point energy": -18.2, "heating to 298 K": 0.2}, "PBE0-D3(BJ)_entropy_at_298_K_J_per_mol_K": 185, "ωB97M-V_Gibbs_energy_at_1_bar_kJ_per_mol": {"298 K": 25, "500 K": -15, "700 K": -55}, "D3(BJ)_dispersion's_part_of_PBE0's_value_kJ_per_mol": 28.1}, "barrier": {"path": "One step, in the reactant's spin, in which a hydrogen moves from the ligand's β carbon to the centre, through a four-membered ring. No other mechanism was searched, and one may be faster.", "search": "It's the lowest found in 48 tries with the learned potential OrbMol-v2, refined in PBE0-D3(BJ). Only the potential's own saddle, which lies close by, was followed downhill to both sides.", "check_against_measurements": "This reaction counts as unchecked, as the check had too few cases like it. A check on 9 measured activation energies (of β-hydride elimination from alkyls of B, Al and Ga, and of the decay of SiH4, Si2H6 and GeH4) missed its marks, as only 5 gave a saddle in PBE0. With ωB97M-V added for such saddles, 9 of the same cases give one, and ωB97M-V is off by a mean of 10 kJ/mol (6.3%), and most on Si2H6, whose saddle lies under its products. Its changes between like molecules are 83% off, and too few are clear for a verdict.", "from_the_separate_reactants_to_the_saddle_without_tunnelling": {"enthalpy_at_298_K_kJ_per_mol": {"ωB97M-V": 219.0, "PBE0-D3(BJ)": 209.4, "r²SCAN-D4": 192.7, "ωB97M(2)": 218.5}, "agreement": "The 4 values agree on its sign. They span 26 kJ/mol, or 12% of ωB97M-V's.", "its_parts_kJ_per_mol": {"ωB97M-V electronic energy": 237.3, "spin–orbit shift": 0.1, "PBE0-D3(BJ) zero-point energy": -17.6, "heating to 298 K": -0.8}, "PBE0-D3(BJ)_entropy_at_298_K_J_per_mol_K": -7, "ωB97M-V_Gibbs_energy_at_1_bar_kJ_per_mol": {"298 K": 221, "500 K": 222, "700 K": 223}, "D3(BJ)_dispersion's_part_of_PBE0's_value_kJ_per_mol": 1.6}, "saddle_in_PBE0-D3(BJ)": {"imaginary_wavenumber_cm⁻¹": 768, "breaking": [{"bond": "C–H", "length_Å": 1.776, "order": 0.24}, {"bond": "Sn–N", "length_Å": 2.266, "order": 0.36}], "forming": [{"bond": "Sn–H", "length_Å": 1.956, "order": 0.41}], "moving_hydrogen's_intrinsic_charge_e": -0.26, "centre's_intrinsic_charge_e": 1.39, "atoms_Å": "Sn 0.000 0.000 0.000; C -1.293 -3.094 -2.541; C -1.565 -2.194 -1.346; N -0.376 -1.908 -0.576; C 0.076 -3.007 0.239; H -2.212 -3.270 -3.105; H -0.561 -2.631 -3.207; H -0.901 -4.065 -2.235; H -2.337 -2.658 -0.709; H -1.998 -1.253 -1.695; H -0.729 -3.421 0.866; H 0.884 -2.681 0.895; H 0.463 -3.829 -0.375; C -1.861 2.492 1.106; C -1.822 1.089 1.601; N -0.704 0.571 2.077; C -0.845 -0.616 2.897; H -1.950 3.141 1.985; H -0.948 2.757 0.572; H -2.723 2.658 0.462; H -1.921 0.369 -0.020; H -2.784 0.691 1.942; H -1.280 -1.462 2.343; H -1.480 -0.424 3.767; H 0.138 -0.926 3.250; C 3.786 -1.903 0.550; C 2.851 -0.926 -0.149; N 1.886 -0.309 0.736; C 2.465 0.588 1.701; H 3.221 -2.691 1.051; H 4.459 -2.369 -0.174; H 4.404 -1.404 1.299; H 2.311 -1.462 -0.936; H 3.465 -0.163 -0.660; H 3.081 0.054 2.436; H 1.678 1.104 2.253; H 3.111 1.354 1.239; C -0.647 1.167 -3.644; C -0.798 1.840 -2.286; N 0.228 1.505 -1.331; C 1.525 2.072 -1.591; H -1.452 1.468 -4.319; H 0.300 1.427 -4.120; H -0.681 0.080 -3.537; H -0.816 2.932 -2.423; H -1.767 1.567 -1.858; H 1.466 3.168 -1.645; H 1.977 1.722 -2.529; H 2.217 1.819 -0.787"}}, "rates": {"method": "Transition-state theory for this one path, with no tunnelling or recrossing. It's capped where the step or its reverse would outrun the collisions of hard spheres 5 Å across. It's the forward rate alone, in the high-pressure limit, so a small molecule at a reactor's pressure can be far slower, and a surface far faster. The rates aren't checked against measurements, and an error of 10 kJ/mol changes one 8-fold at 300 °C. The methods share their entropies, whose error can be tenfold too, and isn't in the spread.", "200 °C": {"log10_of_the_rate_per_s": {"ωB97M-V": -11.5, "PBE0-D3(BJ)": -10.4, "r²SCAN-D4": -8.6, "ωB97M(2)": -11.4}, "spread_across_methods_in_powers_of_ten": 2.9, "in_ωB97M-V": {"set_by": "the saddle", "ΔH_kJ_per_mol": 219, "log10_of_the_prefactor_of_exp(−ΔH/RT)_per_s": 12.7}}, "300 °C": {"log10_of_the_rate_per_s": {"ωB97M-V": -7.2, "PBE0-D3(BJ)": -6.3, "r²SCAN-D4": -4.8, "ωB97M(2)": -7.1}, "spread_across_methods_in_powers_of_ten": 2.4, "in_ωB97M-V": {"set_by": "the saddle", "ΔH_kJ_per_mol": 219, "log10_of_the_prefactor_of_exp(−ΔH/RT)_per_s": 12.8}}, "400 °C": {"log10_of_the_rate_per_s": {"ωB97M-V": -4.1, "PBE0-D3(BJ)": -3.4, "r²SCAN-D4": -2.1, "ωB97M(2)": -4.1}, "spread_across_methods_in_powers_of_ten": 2.0, "in_ωB97M-V": {"set_by": "the saddle", "ΔH_kJ_per_mol": 220, "log10_of_the_prefactor_of_exp(−ΔH/RT)_per_s": 12.9}}}, "species": [{"species": "Sn(NEtMe)4", "name": "tetrakis(ethylmethylamido)tin", "formula": "C12H32N4Sn", "spin": "singlet", "starts_relaxed": {"by the learned potential": 48, "by DFT, until clearly higher": 2}, "in_PBE0-D3(BJ)": {"bonds_to_the_centre": [{"ligand": "NEtMe", "count": 3, "distances_Å": {"Sn–N": 2.018}, "bond_order": 0.78, "relaxed_force_constant_N_per_m": 256, "ligand's_intrinsic_charge_e": -0.38}, {"ligand": "NEtMe", "count": 1, "distances_Å": {"Sn–N": 2.042}, "bond_order": 0.75, "relaxed_force_constant_N_per_m": 233, "ligand's_intrinsic_charge_e": -0.36}], "angles_degrees": {"N–Sn–N": [105, 106, 110, 111, 112, 113]}, "centre's_charge_e": {"intrinsic": 1.46, "Bader": 2.18}, "dipole_moment_D": 0.57, "highest_filled_level_eV": -5.69, "orbital_gap_eV": 5.45, "zero_point_energy_kJ_per_mol": 1156.3, "entropy_at_298_K_J_per_mol_K": 709, "strongest_harmonic_infrared_bands_[cm⁻¹,km/mol]": [[1027, 174], [1248, 113], [2947, 359], [2956, 237], [3119, 110]], "atoms_Å": "Sn 0.000 0.000 0.000; C 0.684 3.050 -2.787; C -0.278 1.995 -2.262; N 0.382 0.789 -1.817; C 0.802 -0.088 -2.881; H 1.388 3.345 -2.006; H 1.262 2.679 -3.636; H 0.142 3.938 -3.118; H -1.015 1.757 -3.048; H -0.850 2.413 -1.429; H 1.222 -1.015 -2.481; H -0.028 -0.366 -3.549; H 1.583 0.365 -3.505; C -3.340 1.903 1.763; C -2.109 1.021 1.899; N -1.036 1.402 1.007; C -0.315 2.582 1.422; H -3.730 1.859 0.744; H -3.115 2.947 1.991; H -4.125 1.578 2.450; H -1.766 1.042 2.947; H -2.387 -0.016 1.693; H -0.957 3.470 1.408; H 0.522 2.782 0.749; H 0.100 2.491 2.439; C -3.000 -0.656 -1.236; C -2.082 -1.856 -1.138; N -1.079 -1.731 -0.100; C -0.332 -2.959 0.060; H -2.450 0.261 -1.468; H -3.539 -0.499 -0.301; H -3.731 -0.803 -2.032; H -2.686 -2.746 -0.913; H -1.625 -2.048 -2.125; H 0.451 -2.847 0.811; H 0.148 -3.303 -0.871; H -0.997 -3.765 0.395; C 0.793 -0.863 3.005; C 1.991 -0.991 2.090; N 1.820 -0.306 0.835; C 2.987 -0.369 -0.008; H 0.977 -1.375 3.951; H -0.105 -1.312 2.567; H 0.577 0.185 3.221; H 2.223 -2.061 1.940; H 2.872 -0.570 2.597; H 3.259 -1.398 -0.296; H 3.855 0.058 0.511; H 2.831 0.211 -0.918"}}, {"species": "SnH(NEtMe)3", "name": "tris(ethylmethylamido)hydridotin", "formula": "C9H25N3Sn", "spin": "singlet", "starts_relaxed": {"by the learned potential": 64, "by DFT, until clearly higher": 2}, "in_PBE0-D3(BJ)": {"bonds_to_the_centre": [{"ligand": "H", "count": 1, "distances_Å": {"Sn–H": 1.717}, "bond_order": 0.87, "relaxed_force_constant_N_per_m": 210, "ligand's_intrinsic_charge_e": -0.17}, {"ligand": "NEtMe", "count": 2, "distances_Å": {"Sn–N": 2.015}, "bond_order": 0.82, "relaxed_force_constant_N_per_m": 279, "ligand's_intrinsic_charge_e": -0.36}, {"ligand": "NEtMe", "count": 1, "distances_Å": {"Sn–N": 2.03}, "bond_order": 0.79, "relaxed_force_constant_N_per_m": 257, "ligand's_intrinsic_charge_e": -0.37}], "angles_degrees": {"H–Sn–N": [104, 106, 119], "N–Sn–N": [102, 108, 118]}, "centre's_charge_e": {"intrinsic": 1.26, "Bader": 2.0}, "dipole_moment_D": 0.32, "highest_filled_level_eV": -5.87, "orbital_gap_eV": 5.64, "zero_point_energy_kJ_per_mol": 885.2, "entropy_at_298_K_J_per_mol_K": 600, "strongest_harmonic_infrared_bands_[cm⁻¹,km/mol]": [[1025, 162], [1899, 160], [2946, 229], [2955, 129], [2978, 162]], "atoms_Å": "Sn 0.000 0.000 0.000; H 0.273 -0.849 -1.468; C -1.592 -2.847 1.800; C -2.106 -2.025 0.624; N -1.797 -0.614 0.674; C -2.527 0.131 1.667; H -1.873 -3.897 1.693; H -2.004 -2.490 2.746; H -0.503 -2.787 1.863; H -1.697 -2.439 -0.304; H -3.197 -2.140 0.550; H -2.273 1.190 1.605; H -2.337 -0.190 2.701; H -3.607 0.036 1.489; C 0.627 0.444 3.190; C 1.892 0.155 2.414; N 1.642 -0.422 1.116; C 2.857 -0.769 0.423; H 0.009 1.188 2.679; H 0.035 -0.463 3.320; H 0.866 0.841 4.178; H 2.513 -0.549 2.989; H 2.490 1.080 2.336; H 2.638 -1.202 -0.556; H 3.425 -1.519 0.990; H 3.527 0.091 0.264; C 0.816 4.034 0.925; C 0.959 2.842 -0.010; N -0.223 2.009 -0.057; C -1.325 2.574 -0.796; H 1.733 4.628 0.934; H 0.001 4.691 0.617; H 0.613 3.697 1.943; H 1.804 2.234 0.327; H 1.223 3.205 -1.018; H -2.155 1.865 -0.841; H -1.709 3.483 -0.318; H -1.053 2.839 -1.831"}}, {"species": "MeN=CHMe", "name": "N-methylethanimine", "formula": "C3H7N", "smiles": "CC=NC", "spin": "singlet"}], "run_times": ["search over shapes, conformers and spins, with the learned potential OrbMol-v2, 3 runs (11 to 49 atoms): 27 to 1,029 s each on 4 vCPUs (AMD EPYC).", "PBE0-D3(BJ) relaxations and vibrations, in the DFT code (49 atoms): 687 s on 32 vCPUs (AMD EPYC).", "single points in four functionals, with PBE0's charges and bond orders, in the DFT code, 2 runs (49 atoms): 264 to 277 s each on 32 vCPUs (AMD EPYC).", "PBE0-D3(BJ) relaxations and vibrations, in the DFT code (38 atoms): 576 s on 16 vCPUs (AMD EPYC).", "single points in four functionals, with PBE0's charges and bond orders, in the DFT code (38 atoms): 314 s on 16 vCPUs (AMD EPYC).", "PBE0-D3(BJ) relaxations and vibrations, in the DFT code (11 atoms): 15 s on 4 vCPUs (AMD EPYC).", "single points in four functionals, with PBE0's charges and bond orders, in the DFT code (11 atoms): 34 s on 4 vCPUs (AMD EPYC).", "PBE0 single points without and with spin–orbit coupling, in the DFT code, 3 runs (38 to 49 atoms): 25 to 53 s each on 16 vCPUs (AMD EPYC).", "PBE0 single points without and with spin–orbit coupling, in the DFT code (11 atoms): 4 s on 4 vCPUs (AMD EPYC).", "search for the saddle point, with the learned potential OrbMol-v2 (49 atoms): 2,856 s on 4 vCPUs (AMD EPYC).", "PBE0-D3(BJ) saddle search and vibrations, in the DFT code (49 atoms): 360 s on 32 vCPUs (AMD EPYC)."]}